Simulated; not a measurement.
{"formula": "Ca3ScAg4", "space_group": "P4/mmm", "property": "electric field gradients and quadrupole couplings", "method": {"name": "r²SCAN", "program": "dft", "known_error": "In our tests on 74 crystals, 83 quadrupole couplings of various elements lay typically 10% from the measured ones, and within 25% four times in five, though small ones can be far off."}, "notes": ["The gradients are for atoms at rest. Vzz is the tensor's principal value of largest size. A coupling is the size of eQVzz/h, for the isotope's tabulated quadrupole moment Q (Stone, IAEA, INDC(NDS)-0833, 2021). A site's number counts its element's sites in the structure's order."], "caution": "Some of these results are doubtful; see the notes after them.", "values": {"sites": {"Ca1": {"Vzz_1e21_V_per_m2": -0.47, "asymmetry": 0.0, "isotope": "43Ca", "quadrupole_coupling_size_MHz": 0.467, "highest_NQR_line_MHz": 0.1}, "Ca2": {"Vzz_1e21_V_per_m2": -0.93, "asymmetry": 0.0, "isotope": "43Ca", "quadrupole_coupling_size_MHz": 0.914, "highest_NQR_line_MHz": 0.196}, "Sc": {"Vzz_1e21_V_per_m2": 1.39, "asymmetry": 0.0, "Vzz_axis": "along c", "isotope": "45Sc", "quadrupole_coupling_size_MHz": 7.38, "highest_NQR_line_MHz": 1.58}, "Ag1": {"Vzz_1e21_V_per_m2": 0.33, "asymmetry": 0.0}, "Ag2": {"Vzz_1e21_V_per_m2": -1.39, "asymmetry": 0.0}}}, "structure": {"cell": {"a": 3.589, "c": 14.655}, "sites": [["Ca", "1a", 0, 0, 0], ["Ca", "2g", 0, 0, 0.2599], ["Sc", "1b", 0, 0, 0.5], ["Ag", "2h", 0.5, 0.5, 0.1284], ["Ag", "2h", 0.5, 0.5, 0.3975]], "relaxed_in": "r²SCAN", "starting_structure": "a calculated one from the Alexandria database"}, "ground_state": {"method": "r²SCAN", "program": "dft", "energy_above_hull_meV_per_atom": 33, "magnetic_order": "none"}, "notes_on_the_results": {"notes": ["At Ca1, Ca2, Ag1 and Ag2, a coarser mesh of k-points may change the gradient by up to a quarter, or by 0.04 × 10²¹ V/m² where it is small."]}, "run_times": {"this_property": ["r²SCAN single point with electric field gradients (8 atoms, 2,048 k-points): 14 s on 16 vCPUs (AMD EPYC).", "r²SCAN single point with electric field gradients (8 atoms, 972 k-points): 28 s on 4 vCPUs (AMD EPYC).", "Together these used 5.6 vCPU-minutes."]}}